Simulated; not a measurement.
{"material": "ZrO2 with Sc on 12.5% of the cation sites and F on 6.25% of the anion sites, stress-free", "wanted": "its permittivity, stiffness and piezoelectric constants", "series": ["Fluorite oxides with 4 Sc on cation sites and 4 F on anion sites, in a cell of 32 formula units, stress-free: the host changes", "ZrO2 with 4 X on cation sites and 4 F on anion sites, in a cell of 32 formula units, stress-free: the element X changes", "ZrO2 with n Sc on cation sites and n F on anion sites, in a cell of 32 formula units, stress-free: the number n changes"], "method": "Plane-wave PAW DFT in our DFT code, at 0 K, in a neutral periodic cell of 32 formula units, Zr28Sc4O60F4, with a smooth cutoff centred at 570 eV (510 in HSE06). Structures were searched with the learned potential PET-MAD, and relaxed on the forces of r²SCAN+rVV10. The cations are in one fixed quasi-random arrangement. Vacancies and guest anions are on the lowest sites that a search of each stress-free phase found. The search for the tetragonal phase leans against forms in which Hf and Zr lose their eighth bond, so such a form can lie lower. The cell's edges are relaxed and its angles held, but for the monoclinic one. Values in r²SCAN, PBEsol, LDA and HSE06 are each relaxed again in that functional, on its own lattice. Gaps are between the last filled and the first empty level on four k-points that include Γ, after a search for lower electronic states. Optical permittivities and Born charges are by perturbation theory, on k-points that our DFT code refines. The ions' harmonic response, the stiffness and the Berry phases are by finite differences on the k-point (¼, ¼, ¼), and in HSE06 on those four points.", "definitions": "Permittivities are relative and at fixed strain, stiffnesses are at fixed field, and piezoelectric constants are the proper ones. All are those of one domain, with no part from moving walls, hopping defects or a change of phase. Axes 1, 2 and 3 are x, y and z, which lie along or near each cell's a, b and c. In the polar phase a is the long axis, and c points along the polarisation as counted from the fluorite structure. The tetragonal phase has a cell like the fluorite's, and its fourfold axis is that of its largest shift, which is usually a. d33f is along c, with the plane across it clamped. A mean is a third of the trace. The effective polar frequency is that at which one vibration with all the Born charges' strength would give the ions' part of the permittivity. The shifts are means along axis 3, for a field or a strain along it, and linearity is tested only there. Coordinations are Hoppe's effective ones.", "known_errors": ["Mean errors of r²SCAN+rVV10 against measurements at room temperature, with marks that were set beforehand: monoclinic and polar fluorites' static permittivity, 17% on 4 values (mark 25%); bulk yttria-stabilised zirconia's static permittivity, 21% on 4 values (mark 20%) and 44% on 1 change with doping, which misses; doped tetragonal and cubic films' static permittivity, 41% on 6 values (mark 25%), which misses; yttria-stabilised zirconia's optical permittivity, 9% on 1 value (mark 10%).", "For HfO2 and its alloys alone, the sizes were off by these amounts: static permittivity −31 to +145% (8 values).", "For ZrO2 and its alloys alone, the sizes were off by these amounts: static permittivity −11 to +27% (6 values); optical permittivity +9% (1 value).", "Laboratories differ by up to about half on these permittivities. Stiffnesses, piezoelectric constants, strained films and uncompensated vacancies weren't checked against measurements.", "Against denser k-meshes, in one or two doped cells, the semilocal permittivities, stiffnesses and e33 moved by 0.2% at most, and the shears' e by under 2%, but the one k-point splits tetragonal HfO2's two equal principal values by up to 6%.", "In 16 polar cells VASP, along our DFT code's patterns of shifts, differed on average by 2.9% in the ions' part of ε33, 3.7% in e33 and 0.6% in C33.", "In 3 doped hafnias, the standard deviation between two or three quasi-random arrangements was 0 to 2% in the monoclinic phase's mean static permittivity, 1 to 5% in the polar one's, 18 to 39% in the tetragonal one's and 7 to 43% in e33.", "In 5 doped zirconias, the standard deviation between two or three quasi-random arrangements was 0 to 1% in the monoclinic phase's mean static permittivity, 1 to 10% in the polar one's, 2 to 7% in the tetragonal one's and 3 to 32% in e33."], "doubts": ["Some of these results are doubtful; see the notes after them."], "phases": {"polar orthorhombic (Pca2₁)": {"mean_static_permittivity": {"r²SCAN+rVV10": 23.2, "r²SCAN": 23.9, "PBEsol": 24.6, "LDA": 22.9, "HSE06": 23.1}, "static_permittivity_11_22_33": {"r²SCAN+rVV10": [20.2, 24.1, 25.4], "r²SCAN": [20.7, 25.0, 26.1], "PBEsol": [21.4, 25.9, 26.4], "LDA": [20.1, 24.1, 24.5], "HSE06": [20.0, 24.0, 25.2]}, "mean_optical_permittivity": {"r²SCAN+rVV10": 4.87, "r²SCAN": 4.84, "PBEsol": 5.3, "LDA": 5.29, "HSE06": 4.5}, "e33_C_per_m2": {"r²SCAN+rVV10": -1.33, "r²SCAN": -1.17, "PBEsol": -1.25, "LDA": -1.45, "HSE06": -1.13}, "e31_C_per_m2": {"r²SCAN+rVV10": -1.45, "r²SCAN": -1.7, "PBEsol": -1.42, "LDA": -1.06, "HSE06": -1.84}, "e32_C_per_m2": {"r²SCAN+rVV10": -1.68, "r²SCAN": -1.67, "PBEsol": -1.61, "LDA": -1.53, "HSE06": -1.62}, "e15_C_per_m2": {"r²SCAN+rVV10": -0.28, "r²SCAN": -0.33, "PBEsol": -0.29, "LDA": -0.2, "HSE06": -0.37}, "e24_C_per_m2": {"r²SCAN+rVV10": 0.59, "r²SCAN": 0.58, "PBEsol": 0.62, "LDA": 0.64, "HSE06": 0.5}, "d33_pm_per_V": {"r²SCAN+rVV10": -1.9, "r²SCAN": -1.3, "PBEsol": -1.8, "LDA": -2.7, "HSE06": -1.1}, "d31_pm_per_V": {"r²SCAN+rVV10": -2.3, "r²SCAN": -3.5, "PBEsol": -2.3, "LDA": -0.7, "HSE06": -4.2}, "d32_pm_per_V": {"r²SCAN+rVV10": -3.0, "r²SCAN": -2.9, "PBEsol": -3.0, "LDA": -2.8, "HSE06": -2.5}, "d15_pm_per_V": {"r²SCAN+rVV10": -3.2, "r²SCAN": -4.1, "PBEsol": -3.6, "LDA": -2.3, "HSE06": -4.7}, "d24_pm_per_V": {"r²SCAN+rVV10": 7.2, "r²SCAN": 7.2, "PBEsol": 8.1, "LDA": 7.8, "HSE06": 5.9}, "d33f_pm_per_V": {"r²SCAN+rVV10": -3.6, "r²SCAN": -3.17, "PBEsol": -3.5, "LDA": -3.91, "HSE06": -2.95}, "C11_C22_C33_GPa": {"r²SCAN+rVV10": [365, 371, 368], "r²SCAN": [344, 369, 370], "PBEsol": [351, 358, 356], "LDA": [388, 377, 371], "HSE06": [338, 382, 383]}, "C23_C13_C12_GPa": {"r²SCAN+rVV10": [123, 104, 140], "r²SCAN": [123, 96, 130], "PBEsol": [122, 104, 137], "LDA": [131, 122, 157], "HSE06": [125, 91, 126]}, "C44_C55_C66_GPa": {"r²SCAN+rVV10": [83, 85, 117], "r²SCAN": [81, 80, 112], "PBEsol": [77, 80, 110], "LDA": [82, 88, 120], "HSE06": [84, 78, 112]}, "Hill_bulk_and_shear_moduli_GPa": {"r²SCAN+rVV10": [204, 104], "r²SCAN": [198, 101], "PBEsol": [199, 98], "LDA": [217, 105], "HSE06": [198, 103]}, "gap_eV": {"r²SCAN+rVV10": 4.44, "r²SCAN": 4.44, "PBEsol": 3.91, "LDA": 3.94, "HSE06": 5.62}, "lattice_constants_A": {"r²SCAN+rVV10": [5.262, 5.055, 5.091], "r²SCAN": [5.277, 5.066, 5.105], "PBEsol": [5.249, 5.046, 5.079], "LDA": [5.202, 5.01, 5.038], "HSE06": [5.263, 5.054, 5.093]}, "what_explains_them_in_r²SCAN+rVV10": {"volume_per_cation_site_A3": 33.85, "density_g_per_cm3": 5.779, "by_element": {"Sc": {"coordination": 6.9, "bond_A": 2.15, "bader_charge_e": 2.14, "mean_born_charge_e": 3.98, "shift_against_O_pm_per_MV_per_cm": 0.93, "shift_against_O_pm_per_percent_of_strain": -1.29}, "Zr": {"coordination": 6.7, "bond_A": 2.142, "bader_charge_e": 2.69, "mean_born_charge_e": 5.3, "shift_against_O_pm_per_MV_per_cm": 0.84, "shift_against_O_pm_per_percent_of_strain": -0.97}, "O": {"coordination": 3.4, "bond_A": 2.139, "bader_charge_e": -1.34, "mean_born_charge_e": -2.64}, "F": {"coordination": 2.9, "bond_A": 2.225, "bader_charge_e": -0.82, "mean_born_charge_e": -1.53, "shift_against_O_pm_per_MV_per_cm": -0.55, "shift_against_O_pm_per_percent_of_strain": 0.68}}, "largest_shear_stress_that_the_held_shape_leaves_GPa": 0.6, "anions'_mean_polar_shift_A": 0.287, "vacancies'_and_guest_anions'_sites": [{"what": "F", "bonded_sites": ["Sc", "Zr", "Zr"], "nearest_dopant_A": 2.0}, {"what": "F", "bonded_sites": ["Sc", "Zr", "Zr"], "nearest_dopant_A": 2.0}, {"what": "F", "bonded_sites": ["Sc", "Zr", "Zr"], "nearest_dopant_A": 2.0}, {"what": "F", "bonded_sites": ["Sc", "Zr", "Zr"], "nearest_dopant_A": 2.0}], "effective_polar_frequency_per_cm": 311, "ions'_part_of_the_permittivity_33": {"linear": 20.6, "between fields of ±1 MV/cm": 20.6}, "with_the_ions_clamped": {"e33_C_per_m2": 0.59, "C33_GPa": 409}, "ions'_part_of_e33_C_per_m2": {"linear": -1.91, "between strains of ±0.5%": -1.91}}}, "tetragonal (P4₂/nmc)": {"mean_static_permittivity": {"r²SCAN+rVV10": 48.8, "r²SCAN": 36.7, "PBEsol": 37.5, "LDA": 41.4, "HSE06": 32.7}, "static_permittivity's_principal_values": {"r²SCAN+rVV10": [18.8, 50.2, 77.3], "r²SCAN": [19.3, 38.4, 52.5], "PBEsol": [20.7, 38.7, 52.9], "LDA": [20.5, 46.2, 57.5], "HSE06": [19.8, 33.5, 44.8]}, "mean_optical_permittivity": {"r²SCAN+rVV10": 4.9, "r²SCAN": 4.85, "PBEsol": 5.31, "LDA": 5.36, "HSE06": 4.5}, "Hill_bulk_and_shear_moduli_GPa": {"r²SCAN+rVV10": [177, 61]}, "gap_eV": {"r²SCAN+rVV10": 4.68, "r²SCAN": 4.68, "PBEsol": 4.12, "LDA": 4.06, "HSE06": 5.84}, "lattice_constants_A": {"r²SCAN+rVV10": [5.204, 5.086, 5.085], "r²SCAN": [5.239, 5.099, 5.104], "PBEsol": [5.197, 5.076, 5.083], "LDA": [5.116, 5.034, 5.034], "HSE06": [5.229, 5.089, 5.092]}, "share_of_Hf_and_Zr_with_eight_bonds_of_those_that_vacancies_allow": {"r²SCAN+rVV10": 0.89, "r²SCAN": 0.57, "PBEsol": 0.57, "LDA": 1.0, "HSE06": 0.5}, "what_explains_them_in_r²SCAN+rVV10": {"volume_per_cation_site_A3": 33.65, "density_g_per_cm3": 5.814, "by_element": {"Sc": {"coordination": 6.4, "bond_A": 2.133, "bader_charge_e": 2.14, "mean_born_charge_e": 3.96, "shift_against_O_pm_per_MV_per_cm": 1.99}, "Zr": {"coordination": 6.6, "bond_A": 2.149, "bader_charge_e": 2.7, "mean_born_charge_e": 5.38, "shift_against_O_pm_per_MV_per_cm": 2.45}, "O": {"coordination": 3.3, "bond_A": 2.144, "bader_charge_e": -1.35, "mean_born_charge_e": -2.67}, "F": {"coordination": 2.8, "bond_A": 2.203, "bader_charge_e": -0.82, "mean_born_charge_e": -1.57, "shift_against_O_pm_per_MV_per_cm": -2.52}}, "largest_shear_stress_that_the_held_shape_leaves_GPa": 0.3, "anions'_mean_tetragonal_shift_along_a_b_c_A": [0.27, 0.0, 0.0], "vacancies'_and_guest_anions'_sites": [{"what": "F", "bonded_sites": ["Sc", "Zr", "Zr", "Zr"], "nearest_dopant_A": 2.1}, {"what": "F", "bonded_sites": ["Sc", "Zr", "Zr", "Zr"], "nearest_dopant_A": 2.1}, {"what": "F", "bonded_sites": ["Sc", "Sc", "Zr", "Zr"], "nearest_dopant_A": 2.1}, {"what": "F", "bonded_sites": ["Sc", "Zr", "Zr", "Zr"], "nearest_dopant_A": 2.1}], "effective_polar_frequency_per_cm": 203, "ions'_part_of_the_permittivity_33": {"linear": 57.9, "between fields of ±1 MV/cm": 59.5}}}, "monoclinic (P2₁/c)": {"mean_static_permittivity": {"r²SCAN+rVV10": 18.6, "r²SCAN": 19.0, "PBEsol": 19.5, "LDA": 18.3, "HSE06": 18.3}, "static_permittivity's_principal_values": {"r²SCAN+rVV10": [15.8, 19.6, 20.2], "r²SCAN": [16.2, 20.0, 20.6], "PBEsol": [16.6, 20.5, 21.3], "LDA": [15.6, 19.3, 20.1], "HSE06": [15.9, 19.2, 19.8]}, "mean_optical_permittivity": {"r²SCAN+rVV10": 4.7, "r²SCAN": 4.67, "PBEsol": 5.1, "LDA": 5.09, "HSE06": 4.35}, "Hill_bulk_and_shear_moduli_GPa": {"r²SCAN+rVV10": [190, 89]}, "gap_eV": {"r²SCAN+rVV10": 4.27, "r²SCAN": 4.31, "PBEsol": 3.75, "LDA": 3.74, "HSE06": 5.47}, "lattice_constants_A": {"r²SCAN+rVV10": [5.313, 5.143, 5.201], "r²SCAN": [5.337, 5.162, 5.202], "PBEsol": [5.306, 5.138, 5.187], "LDA": [5.253, 5.094, 5.156], "HSE06": [5.325, 5.157, 5.181]}, "what_explains_them_in_r²SCAN+rVV10": {"angles_deg": [90.0, 90.0, 99.3], "volume_per_cation_site_A3": 35.06, "density_g_per_cm3": 5.58, "by_element": {"Sc": {"coordination": 6.7, "bond_A": 2.146, "bader_charge_e": 2.14, "mean_born_charge_e": 3.95, "shift_against_O_pm_per_MV_per_cm": 0.57}, "Zr": {"coordination": 6.7, "bond_A": 2.138, "bader_charge_e": 2.68, "mean_born_charge_e": 5.24, "shift_against_O_pm_per_MV_per_cm": 0.56}, "O": {"coordination": 3.5, "bond_A": 2.137, "bader_charge_e": -1.34, "mean_born_charge_e": -2.61}, "F": {"coordination": 2.9, "bond_A": 2.196, "bader_charge_e": -0.81, "mean_born_charge_e": -1.52, "shift_against_O_pm_per_MV_per_cm": -0.03}}, "vacancies'_and_guest_anions'_sites": [{"what": "F", "bonded_sites": ["Sc", "Zr", "Zr"], "nearest_dopant_A": 2.0}, {"what": "F", "bonded_sites": ["Sc", "Zr", "Zr"], "nearest_dopant_A": 2.0}, {"what": "F", "bonded_sites": ["Sc", "Zr", "Zr"], "nearest_dopant_A": 2.0}, {"what": "F", "bonded_sites": ["Sc", "Zr", "Zr"], "nearest_dopant_A": 2.0}], "effective_polar_frequency_per_cm": 351, "ions'_part_of_the_permittivity_33": {"linear": 14.8, "between fields of ±1 MV/cm": 14.8}}}}, "changes": {"from": "ZrO2, stress-free", "the polar phase's mean static permittivity": {"r²SCAN+rVV10": -1.8, "r²SCAN": -1.9, "PBEsol": -1.8, "LDA": -1.6, "HSE06": -1.7, "methods_agree_on_the_sign": "yes"}, "the polar phase's e33, in C/m²": {"r²SCAN+rVV10": 0.33, "r²SCAN": 0.31, "PBEsol": 0.31, "LDA": 0.33, "HSE06": 0.28, "methods_agree_on_the_sign": "yes"}, "the polar phase's d33 with its plane clamped, in pm/V": {"r²SCAN+rVV10": 0.83, "r²SCAN": 0.73, "PBEsol": 0.79, "LDA": 0.85, "HSE06": 0.61, "methods_agree_on_the_sign": "yes"}, "the tetragonal phase's mean static permittivity": {"r²SCAN+rVV10": 0.1, "r²SCAN": -20.1, "PBEsol": -14.0, "LDA": 1.2, "HSE06": -19.6, "methods_agree_on_the_sign": "no"}, "the monoclinic phase's mean static permittivity": {"r²SCAN+rVV10": -1.2, "r²SCAN": -1.1, "PBEsol": -1.1, "LDA": -1.2, "HSE06": -0.9, "methods_agree_on_the_sign": "yes"}}, "r²SCAN+rVV10_structure_of_the_polar_phase": {"cell_A": [[10.524, 0.0, 0.0], [0.0, 10.11, 0.0], [0.0, 0.0, 10.182]], "fractional_positions": {"Sc": "0.9767 0.9814 0.9918; 0.7703 0.4778 0.7452; 0.4797 0.4780 0.4943; 0.5236 0.2706 0.2461", "Zr": "0.9856 0.9927 0.5013; 0.0150 0.7555 0.7509; 0.0140 0.7577 0.2489; 0.9820 0.4906 0.9969; 0.9822 0.4915 0.5041; 0.0151 0.2578 0.7519; 0.0143 0.2648 0.2577; 0.7671 0.9923 0.7485; 0.7663 0.9988 0.2486; 0.7377 0.7635 0.0096; 0.7423 0.7597 0.4946; 0.7645 0.4913 0.2531; 0.7350 0.2580 0.0008; 0.7303 0.2602 0.4998; 0.4843 0.9965 0.0002; 0.4876 0.9862 0.5070; 0.5062 0.7646 0.7572; 0.5132 0.7590 0.2493; 0.4882 0.4912 0.0016; 0.5180 0.2616 0.7501; 0.2608 0.9930 0.7503; 0.2566 0.9873 0.2467; 0.2317 0.7577 0.0003; 0.2348 0.7544 0.4981; 0.2674 0.4918 0.7465; 0.2692 0.4902 0.2504; 0.2433 0.2649 0.9988; 0.2368 0.2593 0.5012", "O": "0.8622 0.8519 0.8734; 0.8859 0.8544 0.6233; 0.8658 0.8596 0.3738; 0.8803 0.8521 0.1254; 0.9311 0.5883 0.8193; 0.8125 0.5905 0.5671; 0.9325 0.5912 0.3223; 0.8145 0.5896 0.0684; 0.8705 0.3486 0.8764; 0.8828 0.3533 0.6249; 0.8689 0.3549 0.3764; 0.8857 0.3562 0.1271; 0.9340 0.0861 0.8139; 0.8147 0.0871 0.5670; 0.9362 0.0926 0.3193; 0.8201 0.0914 0.0706; 0.6149 0.8879 0.8772; 0.6333 0.8827 0.6266; 0.6128 0.8940 0.3768; 0.6329 0.8982 0.1269; 0.6842 0.6643 0.3167; 0.5669 0.6640 0.0652; 0.6183 0.3941 0.8762; 0.6316 0.3894 0.6257; 0.6219 0.3988 0.3752; 0.6355 0.3967 0.1248; 0.6828 0.1565 0.8213; 0.5668 0.1540 0.5721; 0.6800 0.1597 0.3214; 0.5664 0.1607 0.0684; 0.3639 0.8563 0.8745; 0.3854 0.8527 0.6260; 0.3649 0.8630 0.3748; 0.3825 0.8591 0.1246; 0.4394 0.5910 0.8184; 0.3199 0.5908 0.5710; 0.4331 0.5927 0.3189; 0.3170 0.5905 0.0685; 0.3692 0.3586 0.8746; 0.3799 0.3492 0.6259; 0.3673 0.3538 0.3742; 0.3859 0.3583 0.1235; 0.4326 0.0889 0.8177; 0.3165 0.0858 0.5640; 0.3125 0.0917 0.0706; 0.1149 0.8914 0.8733; 0.1357 0.8922 0.6228; 0.1136 0.8929 0.3735; 0.1312 0.8935 0.1244; 0.1847 0.6581 0.8195; 0.0671 0.6590 0.5695; 0.1840 0.6602 0.3178; 0.0659 0.6576 0.0698; 0.1189 0.3934 0.8765; 0.1325 0.3947 0.6261; 0.1171 0.3958 0.3774; 0.1349 0.3863 0.1260; 0.1838 0.1601 0.8229; 0.0681 0.1599 0.5696; 0.1853 0.1599 0.3154", "F": "0.6840 0.6573 0.8137; 0.5651 0.6550 0.5699; 0.4355 0.0927 0.3173; 0.0649 0.1565 0.0672"}}, "notes_on_the_results": {"doubts": ["In r²SCAN, PBEsol and HSE06 the tetragonal cell has distorted with the cell's own period, and only 50 to 57% of the Hf and Zr that could have eight bonds keep them. That can halve its permittivity. The other methods are in a less distorted form."]}, "run_times": ["one phase's search with PET-MAD, and its r²SCAN+rVV10 relaxations in our DFT code, 6 runs (96 atoms): 632 to 3,513 s each on 8 vCPUs (AMD EPYC, Intel Xeon).", "r²SCAN+rVV10 relaxations and responses to fields and strains, for 3 phases, in our DFT code (96 atoms): 4,309 s on 16 vCPUs (AMD EPYC 9755).", "the phases relaxed again in r²SCAN, in our DFT code, with steps from PET-MAD (96 atoms): 201 s on 8 vCPUs (AMD EPYC).", "r²SCAN relaxations and responses to fields and strains, for 3 phases, in our DFT code (96 atoms): 4,002 s on 16 vCPUs (AMD EPYC 9755).", "the phases relaxed again in PBEsol, in our DFT code, with steps from PET-MAD (96 atoms): 155 s on 8 vCPUs (AMD EPYC).", "PBEsol relaxations and responses to fields and strains, for 3 phases, in our DFT code (96 atoms): 1,631 s on 16 vCPUs (AMD EPYC 9755).", "the phases relaxed again in LDA, in our DFT code, with steps from PET-MAD (96 atoms): 210 s on 8 vCPUs (Intel Xeon).", "LDA relaxations and responses to fields and strains, for 3 phases, in our DFT code (96 atoms): 1,837 s on 16 vCPUs (AMD EPYC 9755).", "HSE06 relaxations and responses to fields and strains, for 3 phases, in our DFT code (96 atoms): 331 s on one H100."]}